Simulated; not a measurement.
{"formula": "V4CrMn5", "space_group": "P4/mmm", "property": "magnetic moments under pressure", "method": {"name": "r²SCAN, from cells of slightly less and more volume with the shape and atoms relaxed, at 0 K", "program": "dft", "known_error": "In our tests of r²SCAN on three strongly magnetic metals, the net moment's fall with pressure was within 12% of the measured one in two of them, but three times too small in YFe₂, and in 29 crystals whose d ln m/d ln V was 1 or more, another meta-GGA found no magnetic order in half, and typically differed by a factor of two in the rest."}, "notes": ["r²SCAN can give V, Cr or Mn moments that are too large, or that the real metal lacks, and may then make it far too soft. In one test, on ten metals in which a third or more of the atoms were of those elements and had at least 1 μB, three bulk moduli were 24 to 43% below the measured ones, and the rest within 18%.", "The remaining notes are on the crystal's structure and ground state.", "r²SCAN puts the magnetic metals Cr, Fe and Co too low in energy beside many of their compounds, so one that has been made can seem unstable, most of all where that element is among its competing phases.", "r²SCAN can give a metal moments that are too large, or that the real one lacks, and can choose the wrong order.", "r²SCAN's large moments on V or Mn made several metals' volumes over 5% too large in our tests."], "values": {"log_moment_slope_with_log_volume": 1.42, "hydrostatic_bulk_modulus_GPa": 90.3}, "structure": {"cell": {"a": 2.994, "c": 15.082}, "sites": [["V", "2g", 0, 0, 0.2011], ["V", "2g", 0, 0, 0.4007], ["Cr", "1a", 0, 0, 0], ["Mn", "1d", 0.5, 0.5, 0.5], ["Mn", "2h", 0.5, 0.5, 0.1033], ["Mn", "2h", 0.5, 0.5, 0.3014]], "relaxed_in": "r²SCAN", "starting_structure": "a calculated one from the Open Quantum Materials Database"}, "ground_state": {"method": "r²SCAN", "program": "dft", "energy_above_hull_meV_per_atom": 6, "magnetic_order": "ferrimagnetic"}, "notes_on_the_results": {"notes": ["With 2% less and more volume (steps of 0.02 in ln V), and the shape and atoms relaxed, in the same magnetic order, the pressure changes by +1.87 and −1.74 GPa, which is a bulk modulus of 90.3 GPa. Each 1% of volume changes a by 0.34% and c by 0.31%.", "The integral of the spin density's size, which is 2.86 μB per atom, changes by −2.91% when squeezed and by +2.75% when stretched, so d ln m/d ln V is 1.42. The net moment changes by −0.068 and +0.045 μB per formula unit."]}, "run_times": {"this_property": ["r²SCAN relaxation in a fixed cell, 7 runs (10 atoms, 676 k-points, spin-polarised): from 19 s (1 step) to 33 s (3 steps) on 16 vCPUs (AMD EPYC), summing to 2.9 min."]}}